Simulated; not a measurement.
{"formula": "HfTi2Al2", "space_group": "P4/mbm", "property": "plasma frequency and Fermi velocity", "method": {"name": "r²SCAN", "program": "The DFT code and BoltzTraP2 26.3.1", "known_error": "In our tests on 28 metals, its plasma frequencies missed the measured ones by 13% in the median and were mostly too high, most of all in the magnets Fe and FeSn, at 1.7 and 2.6 times the measured."}, "notes": ["BoltzTraP2 interpolated the bands from 165 irreducible k-points. The sums over the Fermi surface are at 300 K, without spin–orbit coupling. The plasma frequency is Drude's, unscreened. All electrons are taken to have one mean free path λ, which isn't calculated. Correlations that make electrons heavier are left out.", "These are the figures of the magnetic order that is given, and can change much with that order.", "The remaining notes are on the crystal's structure and ground state.", "r²SCAN can give a metal moments that are too large, or that the real one lacks, and can choose the wrong order."], "values": {"plasma_frequency_eV": 1.48, "rms_fermi_velocity_1e5_m_per_s": 1.59, "resistivity_times_mean_free_path_1e-16_ohm_m2": 39.1, "lowest_plasma_frequency_eV": 1.21, "highest_plasma_frequency_eV": 1.92, "resistivity_times_mean_free_path_along_best_axis_1e-16_ohm_m2": 27.8, "resistivity_times_mean_free_path_along_worst_axis_1e-16_ohm_m2": 49.0}, "structure": {"cell": {"a": 7.419, "c": 3.223}, "sites": [["Hf", "2a", 0, 0, 0], ["Ti", "4h", 0.1753, 0.6753, 0.5], ["Al", "4g", 0.3778, 0.8778, 0]], "relaxed_in": "r²SCAN", "starting_structure": "a calculated one from the Alexandria database"}, "ground_state": {"method": "r²SCAN", "program": "dft", "energy_above_hull_meV_per_atom": 65, "magnetic_order": "antiferromagnetic"}, "notes_on_the_results": {"notes": ["The plasma frequency is 1.21 eV in the ab plane and 1.92 along c, with a root mean square of 1.48. On their own k-mesh, these sums have 0.59 states per eV and atom at the Fermi level.", "The resistivity times λ is 49.0 × 10⁻¹⁶ Ω m² in the ab plane and 27.8 along c, with a harmonic mean of 39.1."]}, "run_times": {"this_property": ["r²SCAN single point with band energies, 5 runs (20 atoms, 250 k-points, spin-polarised): from 55 s (bands at 30 k-points) to 3.0 min (bands at 320 k-points) on 16 vCPUs (Intel Xeon), summing to 10 min.", "BoltzTraP2, band interpolation and Boltzmann transport, 3 runs (20 atoms, 28 bands): from 4 s (30 irreducible k-points) to 6 s (165 irreducible k-points) on 4 vCPUs (Intel Xeon), summing to 16 s.", "Together these used 2.7 vCPU-hours."]}}